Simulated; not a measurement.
{"formula": "Y4NiMn3O12", "space_group": "P-1", "property": "orbital make-up of the electronic states", "method": {"name": "r²SCAN+U (U = 2.4 eV on Ni and 1.7 eV on Mn), with Löwdin's projections of the states", "program": "our DFT code", "known_error": "In our tests on eleven compounds of Cr to Ni, VASP's U, which acts on other orbitals than our DFT code's, gave the d states 1 to 9 points more of the valence edge, in one made the lowest empty state another band's, and moved the d states' centre up by up to 0.4 eV and the anion's p down by up to 0.6 in the five where those were compared, while another choice of orbitals often changes a share by 10 to 60% of itself."}, "notes": ["Our DFT code projects the states on free atoms' orbitals, made orthogonal by Löwdin's method, and our own script averages over energy, so counts and shares are approximate.", "A shell's centre is the mean energy of the middle 80% of its filled states, over all its element's atoms, and its marks are the means around their 10% and 90% points. Its count includes its share of the bonds, so a formally empty shell has one too.", "What a shell has below the lowest energy that is counted, as in the 2s bands of N, O and F, is left out, so its count can be short.", "Energies are from the valence-band top, and states are counted down to −12 eV. A shell may have gaps between its marks, so its centre is a mean and needn't be a level. Weight in a distant band can pull a mark far out, and the centre too.", "The U lowers the filled states of the shell that it acts on and raises the empty ones, so these figures depend on its size.", "The shares of the highest filled and the lowest empty state are means over any states that are degenerate with them. Those within 0.3 eV can differ, since a flatter band nearby can outweigh that state.", "The rest of the states lies in shells that aren't named, such as most elements' outer s, or in no orbital, as between the atoms. Most metals' empty p shells aren't projected on, so their neighbours' counts and shares take in part of that weight.", "The d shell of Y is wide enough to take in part of the neighbours' states, so its weight in the filled states can be too high.", "The remaining notes are on the crystal's structure and ground state.", "In our tests on oxides, the gap in r²SCAN with a U missed measured ones by 0.5 eV on average, and was about as often too wide as too narrow.", "r²SCAN+U can choose the wrong magnetic order, or give one to a crystal that really has none."], "caution": "The crystal's structure or ground state is in some doubt; see the notes after the results.", "values": {"filled_shells": {"Y 4d": {"electrons_per_atom": 1.2, "centre_eV": -4.4, "lower_mark_eV": -6.3, "upper_mark_eV": -2.5}, "Ni 3d": {"electrons_per_atom": 8.2, "centre_eV": -4.07, "lower_mark_eV": -6.5, "upper_mark_eV": -2.1}, "Mn 3d": {"electrons_per_atom": 4.9, "centre_eV": -4.54, "lower_mark_eV": -6.6, "upper_mark_eV": -1.7}, "O 2p": {"electrons_per_atom": 5.0, "centre_eV": -3.88, "lower_mark_eV": -6.2, "upper_mark_eV": -2.1}}, "shares_within_0.3_eV_of_the_valence_band_top_percent": {"O 2p": 47, "Mn 3d": 45, "Y 4d": 2, "Ni 3d": 1, "the rest": 5}, "shares_within_0.3_eV_of_the_conduction_band_bottom_percent": {"Mn 3d": 53, "O 2p": 34, "Y 4d": 3, "Ni 3d": 1, "the rest": 9}, "shares_of_the_highest_filled_state_percent": {"O 2p": 50, "Mn 3d": 43, "Y 4d": 1, "the rest": 5}, "shares_of_the_lowest_empty_state_percent": {"Mn 3d": 55, "O 2p": 32, "Y 4d": 3, "Ni 3d": 1, "the rest": 10}, "other_spins_edge_below_the_valence_band_top_eV": 1.78, "other_spins_edge_above_the_conduction_band_bottom_eV": 1.28, "top_and_bottom_have_opposite_spins": false}, "structure": {"cell": {"a": 5.24, "b": 5.618, "c": 7.535, "alpha": 89.95, "beta": 90.64, "gamma": 90.61}, "sites": [["Y", "2i", 0.0197, 0.4227, 0.2454], ["Y", "2i", 0.4815, 0.9285, 0.2486], ["Ni", "1a", 0, 0, 0], ["Mn", "1b", 0, 0, 0.5], ["Mn", "1e", 0.5, 0.5, 0], ["Mn", "1h", 0.5, 0.5, 0.5], ["O", "2i", 0.1069, 0.966, 0.7441], ["O", "2i", 0.2038, 0.6857, 0.0519], ["O", "2i", 0.2059, 0.6799, 0.4424], ["O", "2i", 0.3037, 0.1874, 0.4464], ["O", "2i", 0.3188, 0.2084, 0.0573], ["O", "2i", 0.3882, 0.4617, 0.7591]], "relaxed_in": "r²SCAN+U (U = 2.4 eV on Ni and 1.7 eV on Mn)", "starting_structure": "a calculated one from the Materials Project"}, "ground_state": {"method": "r²SCAN+U", "program": "our DFT code", "energy_above_hull_meV_per_atom": 8, "magnetic_order": "ferromagnetic"}, "notes_on_the_results": {"notes": ["The remaining notes are on the crystal's structure and ground state.", "The electrons with a U may settle in several states, and this is the lowest that a search found in this cell."]}, "run_times": {"this_property": ["Our DFT code, r²SCAN+U single point with density of states (20 atoms, 120 k-points, 880-point k-mesh for the density of states, spin-polarised): 2.9 min on 16 vCPUs (AMD EPYC)."]}}